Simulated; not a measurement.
{"series": "Selective deposition: Ru(acac)₃ [tris(acetylacetonato)ruthenium], after each inhibitor, on two surfaces. The first is bare Cu(111), and the second is amorphous Si₃N₄ with 4.3 NH₂ and 4.3 NH per nm²", "what_changes": "the inhibitor", "about": "These values are gathered from the members' own records, and the series may have further members that aren't given here. A pair of members is compared in the methods that have both. The methods disagree on it if two put it in opposite orders, each by more than any stated margin, and it's otherwise too close to tell if one is within that margin. Signs are counted likewise. A percentage is null where the mean size is within the margin. Agreement between methods doesn't show that they're right.", "quantities": [{"quantity": "the inhibitor's binding energy on the first clean surface less that on the second, in eV, which is negative where the first binds it more strongly", "methods_and_checks": ["Plane-wave PAW DFT, on periodic slabs. Learned potentials quenched any glass and proposed the poses and paths, and r²SCAN+rVV10 refined the lowest, so it gives the structures, bond lengths and charges. The other functionals' energies are single points on those structures, with hybrids only where the slab has a gap. A lower pose or path may exist, and only a few sorts of first reaction were searched. This method's transition states missed our check against measurements: r²SCAN+rVV10 put 18 of 19, mostly of small molecules on silicon and metals, lower against the gas than experiments do, and was off by 0.38 eV on average (76% of their mean size, or 3.7 decades in a rate at 250 °C), and rev-vdW-DF2 by 0.30 eV (59%). A second check judged r²SCAN+rVV10's mean errors by pass marks that we fixed beforehand. Its measurements are mostly of small molecules, and its desorptions mostly of weakly bound ones, near 200 K. The 55 free-energy barriers to desorption from metals were 22% off, mostly too high, which passes, but is no better than guessing one value for all (rev-vdW-DF2 was 30% off, mostly too low, and misses). Without Au and Ag r²SCAN+rVV10's error is 32%, which would miss. The 31 on bare oxides and graphite were 18% off, which passes (rev-vdW-DF2 was 29% off, and misses). The 20 prefactors of desorption were 1.5 decades off, mostly too high, which only just passes, but is no better than guessing one value for all. The 16 free-energy barriers to a first reaction on metals were 26% off, mostly too low, which misses (rev-vdW-DF2 was 26% off, mostly too low, and misses). The 14 free-energy barriers to a layer's decomposition on metals were 51% off, mostly too high, which misses, and is no better than guessing one value for all (rev-vdW-DF2 was 50% off, and misses). The worst was four times too high, in a perfect layer that left its fragments no free site, and 3 more layers gave no value. The 10 chances that a precursor reacts at a collision were 4.2 decades off, too high in 8, which misses, and is no better than guessing one value for all (rev-vdW-DF2 was 4.0 decades off, too high in 8, and misses). About half of those references are our estimates from the dose that saturates a face, whereas the calculation is for its best site. The 12 chances that H₂ or CH₄ reacts at a collision with a metal were 1.6 decades off, too high in 12, which passes (rev-vdW-DF2 was 1.0 decades off, too high in 10, and passes). The 43 full layers' densities were 27% off, which misses. On metals the outcome was right for 42 of 43 molecules that react on heating, and 18 of 27 that leave whole, which misses. Another 5 of its slowest cases hadn't ended. No rate was checked for a precursor of Mo, Ru or Hf, on a native oxide, or for any precursor on a layer. These are calculated steps on ideal slabs, and no forecast of whether or where a film grows, even where the methods agree. A rule that we built on such steps called 22 of 50 published cases of selective deposition rightly (44%), where always saying “no selectivity” gets 25."], "members": [{"member": "AcOH [acetic acid]", "r²SCAN+rVV10": 0.35, "rev-vdW-DF2": 0.46, "optB88-vdW": 0.52}, {"member": "BuSH [butanethiol]", "r²SCAN+rVV10": -0.37, "rev-vdW-DF2": -0.19, "optB88-vdW": -0.12}, {"member": "aniline", "r²SCAN+rVV10": -0.29, "rev-vdW-DF2": -0.05, "optB88-vdW": 0.01}], "agreement": {"margin": 0.05, "all methods": {"on_each_member's_sign": {"agree": 2, "disagree": 0, "too_close_to_tell": 1}, "on_each_pair's_order": {"agree": 3, "disagree": 0}}, "rev-vdW-DF2 against r²SCAN+rVV10": {"on_each_member's_sign": {"agree": 2, "disagree": 0, "too_close_to_tell": 1}, "on_each_pair's_order": {"agree": 3, "disagree": 0}, "mean_difference": 0.177, "mean_absolute_difference_as_percent_of_the_mean_size": 52.5, "mean_absolute_difference_in_changes_between_members_as_percent_of_their_mean_size": 18.1}, "optB88-vdW against r²SCAN+rVV10": {"on_each_member's_sign": {"agree": 2, "disagree": 0, "too_close_to_tell": 1}, "on_each_pair's_order": {"agree": 3, "disagree": 0}, "mean_difference": 0.24, "mean_absolute_difference_as_percent_of_the_mean_size": 71.3, "mean_absolute_difference_in_changes_between_members_as_percent_of_their_mean_size": 18.1}}}]}